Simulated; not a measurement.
{"formula": "BaAgAlF6", "space_group": "P312", "property": "point defect", "of": {"defect": "F vacancy"}, "method": {"name": "r²SCAN supercell at one k-point, searched from several starting structures in PBEsol, corrected for its size, and set against HSE06's band edges", "program": "VASP 6.6.1, with our DFT code for the band edges and the permittivity, and pydefect 0.10.1 for the correction", "known_error": "Seven anion vacancies' levels were 0.6 eV from measured ones on average; formation energies were 0.5 eV off for Schottky and Frenkel pairs, nearly all in halides, and a like calculation of neutral oxygen vacancies was 0.8 eV off."}, "notes": ["The remaining notes are on the crystal's structure and ground state.", "r²SCAN puts Cu's and Ag's filled d levels too high, so such a compound's gap is typically 1 to 2 eV too narrow, and can close."], "caution": "Some of these results are doubtful; see the notes after them.", "structure": {"cell": {"a": 5.731, "c": 5.139}, "sites": [["Ag", "1a", 0, 0, 0], ["Ba", "1d", "1/3", "2/3", 0.5], ["Al", "1e", "2/3", "1/3", 0], ["F", "6l", 0.4097, 0.0717, 0.7964]], "relaxed_in": "r²SCAN", "starting_structure": "a calculated one from the Alexandria database"}, "values": {"stable_charges": null, "transition_levels": null, "formation_energy_with_fermi_level_at_valence_band_top_eV": null, "formation_energy_with_fermi_level_in_mid_gap_eV": null}, "ground_state": {"method": "r²SCAN", "program": "our DFT code", "energy_above_hull_meV_per_atom": 62, "magnetic_order": "none"}, "notes_on_the_results": {"notes": ["By its imaginary polar vibration the perfect crystal would distort at 0 K, and these numbers are for the undistorted form.", "Charges from +1 to −1 were calculated, in a supercell of 54 atoms whose images lie 9.9 Å apart. There, at one mean-value k-point, away from Γ, VASP relaxed two defect structures with PBEsol, and then, with r²SCAN, the best at each charge that the defect held. A relaxation stops, often at its first step in the second functional, once it is predicted to gain under 4 meV more in the first or 8 meV in the second, and that gain is counted. One that runs out of steps may have up to 50 meV left. The size correction (after Kumagai and Oba) uses a static permittivity taken as 7 to 29 by axis. In our DFT code's perturbation theory with r²SCAN a polar vibration is imaginary, at 53i cm⁻¹, so the crystal has no static permittivity of its own, and that vibration is taken as real and very soft.", "The band edges are HSE06's, by our DFT code, 5.1 eV apart. Aligned by the mean electrostatic potential, HSE06's valence-band top lies 1.11 eV below r²SCAN's, and its conduction-band bottom 0.50 eV above r²SCAN's, whose gap is 3.46 eV with the supercell's settings. Unless it is said below, a deep level stays put while those edges move, so its depth changes by that edge's shift.", "The defect's levels aren't settled, since at a charge of +1 and −1 the whole cell rearranged. Started from the same rearrangement, the perfect supercell falls by 0.19 eV in PBEsol, so at the search's rough settings the crystal itself isn't stable.", "These further numbers aren't settled. States at a charge of +1 and −1 aren't counted, since the whole cell rearranged. If they are counted, then by r²SCAN's own states, at +1 and −1, (+1/−1) lies 1.75 eV below the conduction-band bottom. A rearranged cell's energy may include the 0.19 eV that the perfect supercell gains too. The formation energy in mid-gap is then 1.40 eV, under the conditions of growth that favour the defect most."]}, "run_times": {"this_property": ["Our DFT code, r²SCAN single point (9 atoms, 80 k-points): 8 s on 4 vCPUs (Intel Xeon).", "Our DFT code, HSE06 single point (9 atoms, 4×4×4 k-mesh): 20 s on 16 vCPUs (Intel Xeon).", "Our DFT code, r²SCAN single point with band energies (9 atoms, 150 k-points, bands at 4 k-points): 12 s on 4 vCPUs (Intel Xeon).", "Our DFT code, r²SCAN DFPT Γ-point phonons, permittivity and Born charges with their ground state (9 atoms, 80 k-points, further k-points of its own for the field's response): 26 s on 16 vCPUs (AMD EPYC).", "pydefect, finite-size charge corrections, 4 runs: 2 to 4 s each on 4 vCPUs (Intel Xeon), summing to 10 s.", "Its runs, timed or not, include those on the perfect crystal, and any on an element, but not those behind its hull of competing phases."]}}